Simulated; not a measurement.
{"formula": "CaIn2Se4", "space_group": "Cmcm", "property": "orbital make-up of the electronic states", "method": {"name": "r²SCAN+rVV10, with Löwdin's projections of the states", "program": "our DFT code", "known_error": "In our tests on 61 crystals, our DFT code and VASP agreed within 0.05 eV on a centre and 1 point on a share nine times in ten, but another choice of orbitals often changes a share by 10 to 60% of itself, and typically moves a centre by 0.1 eV, or by 0.3 for an early metal's d and 0.7 for a metal's p."}, "notes": ["Our DFT code projects the states on free atoms' orbitals, made orthogonal by Löwdin's method, and our own script averages over energy, so counts and shares are approximate.", "A shell's centre is the mean energy of the middle 80% of its filled states, over all its element's atoms, and its marks are the means around their 10% and 90% points. Its count includes its share of the bonds, so a formally empty shell has one too.", "Energies are from the valence-band top, and states are counted down to −17 eV. A shell may have gaps between its marks, so its centre is a mean and needn't be a level. Weight in a distant band can pull a mark far out, and the centre too.", "The shares of the highest filled and the lowest empty state are means over any states that are degenerate with them. Those within 0.3 eV can differ, since a flatter band nearby can outweigh that state.", "The rest of the states lies in shells that aren't named, such as most elements' outer s, or in no orbital, as between the atoms. Most metals' empty p shells aren't projected on, so their neighbours' counts and shares take in part of that weight.", "The empty d shell of Ca is projected on for the shares, and not for the counts.", "The d shell of Ca is wide enough to take in part of the neighbours' states, so its weight in the filled states can be too high.", "These states are calculated without spin–orbit coupling, which would split In 5p and Se 4p."], "caution": "The crystal's structure or ground state is in some doubt; see the notes after the results.", "values": {"filled_shells": {"In 5s": {"electrons_per_atom": 1.0, "centre_eV": -5.75, "lower_mark_eV": -11.6, "upper_mark_eV": -3.3}, "In 5p": {"electrons_per_atom": 1.6, "centre_eV": null, "lower_mark_eV": null, "upper_mark_eV": -1.5}, "Se 4p": {"electrons_per_atom": 4.8, "centre_eV": -1.98, "lower_mark_eV": -4.7, "upper_mark_eV": -0.4}}, "shares_within_0.3_eV_of_the_valence_band_top_percent": {"Se 4p": 93, "Ca 3d": 3, "In 5p": 1, "In 5s": 1, "the rest": 2}, "shares_within_0.3_eV_of_the_conduction_band_bottom_percent": {"In 5s": 46, "Se 4p": 33, "In 5p": 10, "Ca 3d": 3, "the rest": 9}, "shares_of_the_highest_filled_state_percent": {"Se 4p": 94, "Ca 3d": 3, "In 5p": 1, "the rest": 2}, "shares_of_the_lowest_empty_state_percent": {"In 5s": 48, "Se 4p": 29, "In 5p": 9, "Ca 3d": 3, "the rest": 10}}, "structure": {"cell": {"a": 4.023, "b": 13.248, "c": 12.947}, "sites": [["Ca", "4c", 0, 0.1056, 0.25], ["In", "8f", 0, 0.3616, 0.0682], ["Se", "4a", 0, 0, 0], ["Se", "4c", 0, 0.4504, 0.25], ["Se", "8f", 0, 0.2783, 0.6175]], "relaxed_in": "r²SCAN+rVV10", "starting_structure": "a calculated one from the Alexandria database"}, "ground_state": {"method": "r²SCAN+rVV10", "program": "our DFT code", "energy_above_hull_meV_per_atom": 34, "magnetic_order": "none"}, "notes_on_the_results": {"notes": ["Part of In 5p lies far down, among the s bands, which pull its lower mark down to −12.6 eV, and can pull its centre too, which comes out at −5.64 eV, so neither is given as a value.", "The remaining notes are on the crystal's structure and ground state.", "Another structure of this formula, one built by analogy with a form of CaAl₂Se₄, in space group Cccm, lies 10 meV per atom below the crystal.", "At its size, the gap in r²SCAN+rVV10 is typically 20 to 40% too narrow, by our tests, and can be under half the real one."]}, "run_times": {"this_property": ["Our DFT code, r²SCAN+rVV10 single point with density of states, 2 runs (14 atoms, 192 k-points, 1,125-point k-mesh for the density of states): 37 to 51 s each on 16 vCPUs (AMD EPYC).", "Of these, the runs added for the analysis of the shells (methods run: r²SCAN+rVV10) used 14 vCPU-minutes.", "Of these, the runs added for the analysis of the band edges (methods run: r²SCAN+rVV10) used 9.9 vCPU-minutes.", "A calculation may also rest on runs that weren't added for it."]}}